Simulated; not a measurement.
{"formula": "BaY2O4", "space_group": "Pnma", "property": "Seebeck coefficient against doping and temperature", "of": {"carriers": "electrons"}, "method": {"name": "Boltzmann equation at a constant relaxation time, on HSE06's bands with spin–orbit coupling, as our own script fitted them to its levels and r²SCAN's", "program": "The DFT code and BoltzTraP2 26.3.1", "known_error": "In our only tests with gaps over 1 eV in r²SCAN, on three oxides and TiCoSb, whose gaps reach 2.2 eV, it fell short of all 14 measured coefficients, typically by a third. Our checks add no k-points between the lines that a note describes, so a value can occasionally be off by several times what they show, above all where many bands cross near an edge, as in a supercell."}, "notes": ["Each mass is that of one parabolic band with as many electrons and the same conductivity or Seebeck coefficient.", "The values without an axis are for grains of all orientations side by side.", "While one sign of carrier conducts, the coefficient depends on how the relaxation time changes with energy, and not on its length. The second set of values has scattering in proportion to the density of states, which in doped crystals missed measurements by more, nearly always falling short, and sometimes had the wrong sign.", "The highest power factor is sought among the dopings of 10¹⁷ to 10²¹ per cm³ that give the coefficient the carriers' own sign, and leave the Fermi level within 0.5 eV of the gap.", "Doping only moves the Fermi level in the static crystal's bands, which is crude at 10²¹ per cm³. Phonon drag and polarons are left out, and whether the crystal can be so doped or so heated isn't calculated.", "The remaining notes are on the crystal's structure and ground state.", "The gap in r²SCAN is typically 20 to 30% too narrow, by our tests."], "caution": "The crystal's structure or ground state is in some doubt; see the notes after the results.", "structure": {"cell": {"a": 10.412, "b": 3.455, "c": 12.127}, "sites": [["Ba", "4c", 0.2468, 0.25, 0.1491], ["Y", "4c", 0.0735, 0.25, 0.3889], ["Y", "4c", 0.078, 0.25, 0.8911], ["O", "4c", 0.0709, 0.25, 0.5742], ["O", "4c", 0.2906, 0.25, 0.8405], ["O", "4c", 0.384, 0.25, 0.5183], ["O", "4c", 0.4813, 0.25, 0.283]], "relaxed_in": "r²SCAN", "starting_structure": "a calculated one from the Materials Project"}, "values": {"net_doping_per_cm3": [1e+18, 1e+19, 1e+20, 1e+21], "seebeck_coefficient_microvolt_per_K": {"300 K": [-449, -255, -94, -19], "600 K": [-541, -344, -161, -41], "900 K": [-594, -397, -207, -63]}, "seebeck_coefficient_with_scattering_by_density_of_states_microvolt_per_K": {"300 K": [-403, -212, -64, -6], "600 K": [-492, -296, -120, -16], "900 K": [-544, -347, -161, -28]}, "seebeck_coefficient_by_axis_microvolt_per_K": {"a": {"300 K": [-447, -253, -94, -14], "600 K": [-535, -338, -153, -31], "900 K": [-582, -384, -192, -46]}, "b": {"300 K": [-450, -256, -94, -24], "600 K": [-542, -345, -163, -48], "900 K": [-598, -401, -212, -72]}, "c": {"300 K": [-449, -255, -93, -9], "600 K": [-542, -345, -163, -26], "900 K": [-593, -396, -205, -46]}}, "conductivity_over_relaxation_time_1e18_per_ohm_m_s": {"300 K": [0.044, 0.44, 4.3, 37], "600 K": [0.043, 0.43, 4.2, 37], "900 K": [0.042, 0.42, 4.1, 36]}, "conductivity_over_relaxation_time_by_axis_1e18_per_ohm_m_s": {"a": {"300 K": [0.025, 0.25, 2.4, 16], "600 K": [0.024, 0.24, 2.3, 15], "900 K": [0.023, 0.23, 2.2, 14]}, "b": {"300 K": [0.075, 0.74, 7.3, 71], "600 K": [0.073, 0.73, 7.3, 70], "900 K": [0.073, 0.73, 7.2, 69]}, "c": {"300 K": [0.032, 0.32, 3.1, 26], "600 K": [0.032, 0.32, 3.1, 25], "900 K": [0.031, 0.31, 3.1, 24]}}, "fermi_level_above_the_conduction_band_bottom_eV": {"300 K": [-0.07, 0.0, 0.1, 0.46], "600 K": [-0.19, -0.07, 0.08, 0.46], "900 K": [-0.34, -0.16, 0.05, 0.45]}, "conductivity_mass_in_electron_masses": {"300 K": [0.64, 0.64, 0.66, 0.75], "600 K": [0.65, 0.66, 0.66, 0.77], "900 K": [0.67, 0.67, 0.68, 0.79]}, "seebeck_mass_in_electron_masses": {"300 K": [0.71, 0.71, 0.72, 0.63], "600 K": [0.72, 0.72, 0.73, 0.68], "900 K": [0.73, 0.73, 0.73, 0.71]}, "highest_power_factor_over_relaxation_time_1e10_W_per_m_K2_s": {"300 K": 4.0, "600 K": 11, "900 K": 20}, "doping_at_that_power_factor_per_cm3": {"300 K": 5e+19, "600 K": 2e+20, "900 K": 3e+20}, "seebeck_coefficient_at_that_power_factor_microvolt_per_K": {"300 K": -132, "600 K": -130, "900 K": -138}, "gap_of_these_bands_eV": 4.83}, "ground_state": {"method": "r²SCAN", "program": "dft", "energy_above_hull_meV_per_atom": 0, "magnetic_order": "none"}, "notes_on_the_results": {"notes": ["The bands are r²SCAN's, corrected by a fit to HSE06's own levels at 38 k-points. Near the edges the fit misses a point that is left out of it by about 3 meV, on average.", "The bands have a gap of 4.83 eV, against a gap of 3.86 eV in r²SCAN with spin–orbit coupling.", "The sums count the calculated bands' states within 1.2 eV of the band edges, with BoltzTraP2's limit on the Fermi function's argument (fd._FD_XMAX) set to 60. For the second set, our script finds the mean squared velocity at each energy in bins of 0.005 meV, on up to eight randomly shifted k-meshes.", "BoltzTraP2 interpolated the bands from 224 k-points that symmetry leaves distinct, and misses further points near the edges by about 1 meV. The crystal's lattice planes lie up to 12.1 Å apart, so each k-point near a band edge was put on a line of 12 across the zone, at right angles to those planes. As a check, the sums were repeated with lines of half as many, and with a Fourier series that is smoother from one line to the next, each time with other random shifts. That changes the given tables of Seebeck coefficients and conductivities by 5% or less, with a coefficient's size taken as at least 86 μV/K and at most 500.", "The remaining notes are on the crystal's structure and ground state.", "Learned potentials relaxed some other structures of this formula and put them higher, and DFT didn't calculate them, so one may still be lower."]}, "run_times": {"this_property": ["r²SCAN+SOC single point with band energies, 6 runs (28 atoms, 24 k-points): from 28 s (bands at 8 k-points) to 3.0 min (bands at 66 k-points) on 16 vCPUs, summing to 8.9 min.", "Gaussian-process model of a hybrid's correction to the bands, 3 runs: 1 to 2 s each on 4 vCPUs (Intel Xeon), summing to 4 s.", "HSE06+SOC single point with band energies, 5 runs (28 atoms, 12 k-points, bands at 6 k-points, light settings): 2.0 to 2.6 min each on 32 vCPUs (AMD EPYC), summing to 12 min.", "BoltzTraP2, band interpolation and Boltzmann transport, 3 runs (28 atoms, 28 bands): from 20 s (224 irreducible k-points) to 25 s (164 irreducible k-points) on 4 vCPUs (AMD EPYC), summing to 67 s.", "Together these used 8.6 vCPU-hours."]}}